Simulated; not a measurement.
{"formula": "Cs3Y(PO4)2", "space_group": "P2_1", "property": "point defect", "of": {"defect": "interstitial O"}, "method": {"name": "r²SCAN supercell at one k-point, searched from several starting structures in PBEsol, corrected for its size, and set against HSE06's band edges", "program": "VASP 6.6.1, with our DFT code for the band edges and the permittivity, and pydefect 0.10.1 for the correction"}, "notes": ["Charges from +2 to −2 were calculated, in a supercell of 56 atoms whose images lie 10.3 Å apart. There, at one mean-value k-point, away from Γ, VASP relaxed 16 defect structures with PBEsol, and then, with r²SCAN, the best at each charge that the defect held. A relaxation stops, often at its first step in the second functional, once it is predicted to gain under 4 meV more in the first or 8 meV in the second, and that gain is counted. One that runs out of steps may have up to 50 meV left. The size correction (after Kumagai and Oba) uses a static permittivity of 7.4 to 8.8 by axis.", "Each charge's spin was chosen at a k-point that splits degenerate levels, and in PBEsol unless another came close there, so a higher one may be the true one. Only its likeliest places were calculated, so a lower one may have been missed. Only the nearest neighbours are listed, so longer bonds may be left out.", "The remaining notes are on the crystal's structure and ground state.", "The gap in r²SCAN is typically 20 to 30% too narrow, by our tests."], "caution": "Some of these results are doubtful; see the notes after them.", "structure": {"cell": {"a": 10.253, "b": 10.378, "c": 10.591, "beta": 107.64}, "sites": [["Cs", "2a", 0.0099, 0, 0.2952], ["Cs", "2a", 0.0315, 0.35, 0.1659], ["Cs", "2a", 0.2728, 0.0624, 0.0662], ["Cs", "2a", 0.2811, 0.4776, 0.5184], ["Cs", "2a", 0.332, 0.5965, 0.9572], ["Cs", "2a", 0.4768, 0.8974, 0.7207], ["Y", "2a", 0.1587, 0.1453, 0.6628], ["Y", "2a", 0.3428, 0.79, 0.3361], ["P", "2a", 0.0978, 0.6704, 0.1491], ["P", "2a", 0.1334, 0.7984, 0.5762], ["P", "2a", 0.3627, 0.1351, 0.4261], ["P", "2a", 0.3991, 0.2735, 0.8464], ["O", "2a", 0.0119, 0.2486, 0.4992], ["O", "2a", 0.0228, 0.1529, 0.7928], ["O", "2a", 0.0565, 0.616, 0.0089], ["O", "2a", 0.1149, 0.9369, 0.6248], ["O", "2a", 0.1422, 0.8146, 0.1547], ["O", "2a", 0.201, 0.7119, 0.6939], ["O", "2a", 0.2185, 0.8039, 0.4783], ["O", "2a", 0.2282, 0.6024, 0.2411], ["O", "2a", 0.2672, 0.3391, 0.7559], ["O", "2a", 0.2795, 0.1238, 0.5238], ["O", "2a", 0.2908, 0.2207, 0.3088], ["O", "2a", 0.3634, 0.1266, 0.8314], ["O", "2a", 0.3854, 0.9982, 0.3764], ["O", "2a", 0.434, 0.3152, 0.9904], ["O", "2a", 0.4785, 0.8002, 0.2072], ["O", "2a", 0.4942, 0.6908, 0.4988]], "relaxed_in": "r²SCAN", "starting_structure": "a measured one from the Crystallography Open Database"}, "values": {"stable_charges": null, "transition_levels": null, "formation_energy_with_fermi_level_at_valence_band_top_eV": null, "formation_energy_with_fermi_level_in_mid_gap_eV": null}, "ground_state": {"method": "r²SCAN", "program": "our DFT code", "energy_above_hull_meV_per_atom": 0, "magnetic_order": "none"}, "notes_on_the_results": {"notes": ["The band edges are HSE06's, by our DFT code, 6.3 eV apart. Aligned by the mean electrostatic potential, HSE06's valence-band top lies 0.81 eV below r²SCAN's, and its conduction-band bottom 0.16 eV above r²SCAN's, whose gap is 5.28 eV with the supercell's settings. Unless it is said below, a deep level stays put while those edges move, so its depth changes by that edge's shift.", "The defect's levels aren't settled, since at a charge of −2 the whole cell rearranged. Started from the same rearrangement, the perfect supercell gains nothing that matters in PBEsol, so the rearrangement is the defect's own, and reaches too far for this cell.", "The study goes on without counting those runs of the defect, so none of the numbers below is settled. As the Fermi level rises through the gap, the defect's charge goes from +1 to 0, then −1, then −2. (+1/0) lies 1.04 eV above the valence-band top and 5.22 eV below the conduction-band bottom. (0/−1) lies 2.54 eV above the valence-band top and 3.72 eV below the conduction-band bottom. (−1/−2) lies 5.57 eV above the valence-band top and 0.69 eV below the conduction-band bottom.", "At a charge of −2, it has 5 Cs at 2.58 to 2.95 Å and 1 O at 3.05 Å, and 2 Cs atoms have moved 0.6 to 0.8 Å towards it. At a charge of −1, with one unpaired electron and 86% of the atoms' spin on one O, it has 1 Y at 2.26 Å, 2 O at 2.49 to 2.57 Å and 3 Cs at 2.82 to 3.01 Å. At a charge of 0, it has 1 O at 1.49 Å, and 2 O atoms have moved 0.9 to 1.0 Å off their sites. At a charge of +1, with one unpaired electron and 94% of the atoms' spin on two O, it has 1 O at 1.34 Å.", "Formation energy, not settled: 1.82 eV with the Fermi level in mid-gap (1.36 eV at the valence-band top and −2.00 eV at the conduction-band bottom), under the conditions of growth that favour the defect most, with a chemical potential, counted from the element at 0 K, of −1.10 eV for O, in equilibrium with O₂ gas at 1000 K and 1 bar. Under the conditions that favour it least, it costs 2.92 eV more. Where the energy is below zero, the defect would form until it had moved the Fermi level.", "At a charge of 0 the defect can capture an electron from the conduction-band bottom, which frees 3.72 eV. Its luminescence isn't settled, since its levels aren't, so these numbers are only for information. The atoms then move, by 9.0 amu^½ Å in mass-weighted distance, and give 4.12 eV to phonons, which is more than that, so it gives off no light. Of that relaxation, 0.37 eV is the correction for the cell's size, mostly for the ions' polarisation beyond it. The motion and its forces are only those within the cell. By the forces that set off that motion, the phonons' mean energy is 40 meV, and so the Huang–Rhys factor is 103. The two states' parabolas cross 0.01 eV up, which is the classical barrier to capture without light. Any error in HSE06's gap passes into these energies.", "At a charge of −2 at least one starting structure didn't settle, or rearranged the whole cell, and is left out.", "These further numbers aren't settled. Another state at a charge of −2 isn't counted, since the whole cell rearranged. If it is counted, then by r²SCAN's own states, at +2, +1, 0, −1 and −2, (−1/−2) lies 3.06 eV below the conduction-band bottom."], "on_the_method": {"known_error": "This sort of defect wasn't checked systematically, but donors' levels deeper than 0.1 eV were 0.4 eV from measured ones on average, and anion vacancies' 0.6 eV; formation energies were 0.5 eV off for Schottky and Frenkel pairs, nearly all in halides, and a like calculation of neutral oxygen vacancies was 0.8 eV off."}}, "run_times": {"this_property": ["Our DFT code, r²SCAN single point (56 atoms, 12 k-points): 16 s on 16 vCPUs (AMD EPYC).", "Our DFT code, HSE06 single point with band energies (56 atoms, 6 k-points, bands at 1 k-point): 6.7 min on 32 vCPUs (Intel Xeon).", "Our DFT code, r²SCAN single point with band energies (56 atoms, 3×3×3 k-mesh, bands at 4 k-points): 20 s on 16 vCPUs (AMD EPYC).", "Our DFT code, r²SCAN DFPT Γ-point phonons, permittivity and Born charges with their ground state (56 atoms, 12 k-points, further k-points of its own for the field's response): 5.5 min on 16 vCPUs (AMD EPYC).", "pydefect, finite-size charge corrections, 18 runs: 1 to 3 s each on 4 vCPUs (AMD EPYC), summing to 45 s.", "Its runs, timed or not, include those on the perfect crystal, and any on an element, but not those behind its hull of competing phases."]}}